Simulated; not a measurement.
{"formula": "CaSiO3", "space_group": "P-1", "property": "point defect", "of": {"defect": "Si vacancy", "site": ["Si", "2i", 0.2302, 0.5462, 0.3152]}, "method": {"name": "HSE06 supercell at one k-point, with the atoms held where r²SCAN left them after a search in PBEsol, and corrected for its size", "program": "VASP 6.6.1, with our DFT code for the band gap and the permittivities, and pydefect 0.10.1 for the correction", "known_error": "This sort of defect wasn't checked systematically, but donors' levels deeper than 0.1 eV were 0.3 eV from measured ones on average, and anion vacancies' 0.5 eV."}, "notes": ["At a charge of −2 or above, the vacancy's holes can bond the anions around it in many ways. So further starting structures brought those anions together, or moved one towards the empty site. The most promising new structures, if any, were also relaxed in r²SCAN, and count where it finds them clearly lower. A still lower one isn't ruled out.", "Each charge's spin was chosen at a k-point that splits degenerate levels, and in PBEsol unless another came close there, so a higher one may be the true one. Only the nearest neighbours are listed, so longer bonds may be left out.", "The remaining notes are on the crystal's structure and ground state.", "The gap in r²SCAN is typically 20 to 30% too narrow, by our tests."], "caution": "Some of these results are doubtful; see the notes after them.", "structure": {"cell": {"a": 7.075, "b": 7.32, "c": 7.925, "alpha": 103.42, "beta": 95.33, "gamma": 90.05}, "sites": [["Ca", "2i", 0.0289, 0.2509, 0.0054], ["Ca", "2i", 0.2602, 0.9235, 0.6996], ["Ca", "2i", 0.2633, 0.4293, 0.7039], ["Si", "2i", 0.2302, 0.5462, 0.3152], ["Si", "2i", 0.2308, 0.1119, 0.3149], ["Si", "2i", 0.4434, 0.7763, 0.103], ["O", "2i", 0.0346, 0.5634, 0.1983], ["O", "2i", 0.0357, 0.036, 0.1963], ["O", "2i", 0.2348, 0.1266, 0.5183], ["O", "2i", 0.2358, 0.6328, 0.5199], ["O", "2i", 0.2724, 0.3208, 0.2801], ["O", "2i", 0.2998, 0.731, 0.9288], ["O", "2i", 0.3298, 0.2267, 0.9021], ["O", "2i", 0.4063, 0.6293, 0.2296], ["O", "2i", 0.4075, 0.9877, 0.2273]], "relaxed_in": "r²SCAN", "starting_structure": "a measured one from the Crystallography Open Database"}, "values": {"host_band_gap_eV": 6.66, "stable_charges": [2, 1, 0, -1, -2, -3, -4], "further_charges_may_be_stable": true, "transition_levels": [{"charges": "+2/+1", "above_valence_band_eV": 1.22, "below_conduction_band_eV": 5.45}, {"charges": "+1/0", "above_valence_band_eV": 1.66, "below_conduction_band_eV": 5.0}, {"charges": "0/-1", "above_valence_band_eV": 1.94, "below_conduction_band_eV": 4.72}, {"charges": "-1/-2", "above_valence_band_eV": 3.56, "below_conduction_band_eV": 3.1}, {"charges": "-2/-3", "above_valence_band_eV": 4.87, "below_conduction_band_eV": 1.8}, {"charges": "-3/-4", "above_valence_band_eV": 5.04, "below_conduction_band_eV": 1.63}]}, "ground_state": {"method": "r²SCAN", "program": "our DFT code", "energy_above_hull_meV_per_atom": 0, "magnetic_order": "none"}, "notes_on_the_results": {"notes": ["Charges from +2 to −4 were calculated, in a supercell of 60 atoms whose images lie 9.5 Å apart. There, at one mean-value k-point, away from Γ, VASP relaxed 60 defect structures with PBEsol, and then, with r²SCAN, the best at each charge that the defect held. A relaxation stops, often at its first step in the second functional, once it is predicted to gain under 4 meV more in the first or 8 meV in the second, and that gain is counted. One that runs out of steps may have up to 50 meV left. The size correction (after Kumagai and Oba) uses a static permittivity of 6.8 to 7.3 by axis. Of three sites it is on the one that is lowest at a charge of −4, by 0.14 and 0.55 eV in PBEsol. Its other charges were started only there, and on another site its levels may differ.", "VASP then ran HSE06 on seven of the defect's structures and on the perfect cell, with the atoms held. Those are the states that were stable in r²SCAN or might become so, and the hybrid hasn't tested any other charge. The valence-band top is the perfect cell's highest level, moved by r²SCAN's step from its k-point to the true top, and the gap of 6.7 eV is HSE06's by our DFT code.", "As the Fermi level rises through the gap, the defect's charge seems to go from +2 to +1, then 0, then −1, then −2, then −3, then −4. (+2/+1) lies 1.22 eV above the valence-band top and 5.45 eV below the conduction-band bottom. (+1/0) lies 1.66 eV above the valence-band top and 5.00 eV below the conduction-band bottom. (0/−1) lies 1.94 eV above the valence-band top and 4.72 eV below the conduction-band bottom. (−1/−2) lies 3.56 eV above the valence-band top and 3.10 eV below the conduction-band bottom. (−2/−3) lies 4.87 eV above the valence-band top and 1.80 eV below the conduction-band bottom. (−3/−4) lies 5.04 eV above the valence-band top and 1.63 eV below the conduction-band bottom.", "Counting from the valence-band top, the study from r²SCAN's energies, in the same gap, has (+2/+1) at 0.90 eV; (+1/0) at 1.53 eV; (0/−1) at 2.16 eV; (−1/−2) at 3.45 eV; (−2/−3) at 4.63 eV; (−3/−4) at 5.09 eV.", "At a charge of −4, one Ca atom nearby moves 1.2 Å towards the site, and then has 4 O at 2.06 to 2.39 Å. At a charge of −3, with one unpaired electron and 73% of the atoms' spin on one O, one Ca atom nearby moves 1.6 Å towards the site, and then has 4 O at 2.14 to 2.31 Å. At a charge of −2, one Ca atom nearby moves 1.6 Å towards the site, and then has 5 O at 2.23 to 2.69 Å, and two O have formed a bond of 1.50 Å. At a charge of −1, with one unpaired electron and 96% of the atoms' spin on two O, one O atom nearby moves 1.5 Å, and then has 1 O at 1.35 Å. At a charge of 0, with two unpaired electrons and 79% of the atoms' spin on two O, one O atom nearby moves 1.0 Å, and then has 1 O at 1.26 Å, while 2 other O atoms move 0.5 to 0.9 Å.", "At a charge of +1, HSE06 leaves a force of 1.7 eV/Å, net of any in the perfect cell, on an atom, so that state might gain up to some tenths of an eV by relaxing.", "The study in r²SCAN has these doubts, which the hybrid hasn't tested. A separate search, for the crystal's neutral vacancies, which our DFT code relaxed from a learned potential's guesses, found this defect lower, with a formation energy at the valence-band top of 5.37 eV at a charge of 0, though perhaps on another site. So a stable charge or a level may be missing or wrong here.", "The charge −3 is stable by only 0.08 eV, which is within this method's error, so it may not be stable at all. In the study in r²SCAN, the last hole at a charge of +2 is bound hardly more deeply, if at all, than one that traps itself in the perfect crystal, which gains 1.13 eV with its self-interaction avoided. So it may belong or pass to the host, and that charge may not be stable. HSE06 often makes so wide a gap too narrow, by a few tenths of an eV or, in the widest, by over 2 eV, so levels may lie further from one edge or both than is given, and one just inside the true gap may be missed."]}, "run_times": {"this_property": ["Our DFT code, r²SCAN single point (30 atoms, 24 k-points): 17 s on 4 vCPUs (AMD EPYC).", "Our DFT code, HSE06 single point with band energies (30 atoms, 18 k-points, bands at 1 k-point): 2.3 min on 16 vCPUs (AMD EPYC).", "Our DFT code, r²SCAN single point with band energies (30 atoms, 48 k-points, bands at 4 k-points): 10 s on 16 vCPUs (AMD EPYC).", "Our DFT code, r²SCAN DFPT Γ-point phonons, permittivity and Born charges with their ground state (30 atoms, 24 k-points, further k-points of its own for the field's response): 79 s on 16 vCPUs (Intel Xeon).", "pydefect, finite-size charge corrections, 59 runs: 1 to 3 s each on 4 vCPUs, summing to 2.3 min.", "Its runs, timed or not, include those on the perfect crystal, and the semilocal search for the defect's structures."]}}